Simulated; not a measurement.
{"material": "amorphous SiO₂/largely crystalline HfO₂ with an oxide layer of 50% Nb and 50% Tl", "family": "dipole layers between amorphous silica and largely crystalline hafnia", "design": {"dopant": "Nb", "codopant": "Tl", "share": 50}, "added_cations_1e14_per_cm2": {"Nb": 3.63, "Tl": 3.63}, "method": "Learned potentials made this structure. NEP89 quenched the two films, and PET-MAD relaxed them, and then, with every mass set to 25 u, melted the middle of the stack at 5000 K, held it at 3200 K for 4.5 ps, cooled it to 1400 K in 9 ps and then to 100 K, and relaxed it. r²SCAN at 500 eV (PAW, Γ point, dipole correction) then relaxed it for up to 12 steps, towards 0.12 eV/Å. Atoms tagged 0 stayed where the potentials put them, and those tagged 2 moved as one body. The undoped stacks' and crystalline oxides' values were calculated beforehand in the DFT code, with the same PAW files. A threshold shift is the vacuum step of a blank, which is the same stack with a layer of HfO₂, less this stack's.", "check_against_measurements": "This method missed its check: for six elements, differences between mean shifts were 0.32 V off, where 0.25 was allowed and predicting no change gives 0.44. That supports a large change's direction, and not its size. The other quantities are unchecked. No measured shift was compared for Nb. No measured shift was compared for Tl.", "limits": "There is no silicon channel, gate metal or fixed charge, and the layer was put at the interface by hand. The potentials have no explicit long-range electrostatics. PET-MAD's energies favour large dipoles more than r²SCAN's do, so it probably exaggerates differences between layers. The slab's free faces can set its gap. The melt's height is fixed by an assumed volume for each oxide, which the added thickness mostly repeats.", "note": "This is one small glass. Its step scatters from glass to glass by 0.6 to 1.2 V, depending on the layer, so only the mean of many is a prediction. A state's shares are as the DFT code divides it among the atoms, and another division would give other shares.", "zero_of_the_shifts": "The blank only adds HfO₂ to HfO₂, which should shift nothing, yet its vacuum step lies 0.26 ± 0.05 V from that of the stack with no layer, for an unknown cause. So the zero of these shifts is unsure by about that much, and those from the blank were mostly more negative than the measured ones.", "threshold_shift_of_all_cells_V": {"mean": -0.577, "standard_error": 0.077, "cells": 125, "mean_from_the_stack_with_no_layer": -0.313}, "r2SCAN": {"vacuum_step_hafnia_less_silica_eV": -1.887, "slab_gap_eV": 3.614, "highest_filled_state_shares": {"O": 0.63, "Si": 0.0, "Hf": 0.02, "Tl": 0.31, "Nb": 0.04}, "lowest_empty_state_shares": {"O": 0.34, "Si": 0.0, "Hf": 0.08, "Tl": 0.01, "Nb": 0.57}, "threshold_shift_V": 0.716, "largest_force_left_eV_per_angstrom": 0.29, "dopants": {"Nb": {"effective_coordination_number": 4.15, "oxygen_bond_angstrom": 1.889, "share_of_its_oxygens_on_Si": 0.07, "share_of_its_oxygens_on_Hf": 0.53}, "Tl": {"effective_coordination_number": 3.8, "oxygen_bond_angstrom": 2.713, "share_of_its_oxygens_on_Si": 0.08, "share_of_its_oxygens_on_Hf": 0.5}}, "Si_O_Si_bridges": 48, "oxygens_on_one_Si": 1, "O_O_bonds": 0}, "structure_from_the_learned_potentials": {"cell_angstrom": [10.5, 10.5, 29.0], "elements": "O O O O O Si Si O O O O O O O Si O O Si O O O Si Si Si Si O O Si O O O Si O Si O O O O O O O Si O O O Si O Si O O Si Si O O Si O Si O O Si Si O O O Si O Si O O Si O Si Hf Hf Hf Hf Hf O O O O Hf O O Hf O Hf Hf Hf O O O O Hf O Hf O O O O O O O O O O O O O O O Hf Hf O Hf O Hf O O O Hf O Hf O O O O Hf O Hf O Hf Hf Hf O O O O O O O O O Hf Tl O Tl O O Nb O O Nb Tl O O O O Nb O Nb O Tl O", "tags": "11101111001111100001111010001011000001101101100001000001001011000110000121212121212221212211122211122221221121121221221211112211111121221221221111111111111111111111", "positions_angstrom": [[3.747, 6.455, 13.334], [4.656, 7.174, 11.099], [2.128, 4.491, 9.759], [6.349, 4.383, 5.508], [7.055, 8.935, 9.113], [3.11, 7.181, 11.73], [1.711, 4.493, 11.322], [2.39, 7.542, 10.192], [3.03, 7.819, 5.86], [0.044, 4.913, 8.238], [10.307, 0.294, 9.699], [7.951, 3.454, 11.842], [8.563, 9.844, 11.403], [6.116, 5.086, 11.276], [2.394, 10.057, 11.747], [4.617, 9.996, 6.028], [5.6, 1.878, 5.514], [1.66, 4.864, 8.294], [2.139, 3.711, 7.262], [1.968, 5.945, 11.916], [7.354, 7.464, 11.212], [6.447, 3.516, 11.219], [2.467, 8.777, 9.182], [7.954, 4.515, 5.772], [6.055, 6.567, 10.655], [3.749, 8.804, 8.209], [10.024, 2.492, 7.193], [2.183, 3.877, 5.641], [6.455, 2.914, 9.711], [4.959, 3.397, 7.587], [0.786, 10.18, 12.096], [9.409, 3.118, 11.199], [3.728, 3.622, 5.211], [8.817, 10.15, 5.908], [9.662, 0.844, 5.176], [1.021, 2.878, 5.046], [1.15, 9.013, 8.206], [5.296, 2.694, 12.042], [6.301, 6.478, 9.046], [2.187, 6.271, 7.699], [0.13, 4.119, 11.577], [3.814, 2.229, 11.483], [5.723, 0.973, 7.986], [9.499, 8.34, 9.588], [2.569, 10.088, 10.139], [6.803, 7.678, 8.059], [1.872, 5.429, 5.233], [10.202, 9.527, 8.69], [5.679, 7.827, 6.89], [3.295, 0.855, 12.195], [5.149, 3.364, 5.959], [10.038, 2.383, 5.566], [9.385, 9.998, 7.409], [8.171, 4.303, 7.387], [5.798, 0.552, 6.404], [4.026, 2.112, 9.848], [9.48, 3.697, 8.135], [8.848, 3.365, 5.026], [9.732, 1.679, 11.843], [4.233, 8.568, 6.695], [8.095, 8.655, 10.366], [9.223, 3.104, 9.601], [7.244, 10.468, 6.025], [8.555, 5.945, 5.255], [9.135, 7.288, 5.975], [2.704, 3.345, 11.914], [5.254, 2.324, 8.779], [8.223, 7.359, 7.334], [0.26, 7.228, 6.152], [1.817, 6.752, 6.188], [8.934, 8.699, 5.173], [9.984, 0.197, 11.282], [1.003, 1.423, 23.538], [5.093, 4.897, 19.841], [3.598, 3.173, 22.453], [2.531, 6.716, 18.507], [8.846, 6.673, 22.43], [3.749, 3.19, 20.334], [2.481, 4.922, 22.158], [6.902, 8.809, 19.182], [7.726, 4.924, 22.145], [2.327, 3.121, 18.365], [4.969, 3.177, 23.927], [7.411, 10.167, 23.963], [6.263, 1.421, 23.549], [9.526, 10.17, 20.121], [3.599, 6.675, 22.45], [7.71, 3.102, 18.507], [8.844, 10.173, 22.429], [2.155, 3.17, 23.974], [9.948, 6.545, 16.178], [1.128, 6.567, 20.121], [4.371, 7.922, 18.067], [6.263, 4.923, 23.547], [10.213, 3.172, 23.905], [1.007, 4.92, 23.54], [1.63, 1.229, 18.828], [3.77, 4.834, 18.22], [1.076, 3.374, 19.963], [5.008, 1.429, 21.968], [5.008, 8.423, 21.966], [7.412, 6.673, 23.961], [2.154, 6.673, 23.967], [4.229, 10.187, 20.218], [7.727, 8.422, 22.142], [10.255, 1.426, 21.948], [6.283, 3.231, 19.973], [9.082, 6.697, 20.284], [10.256, 8.427, 21.95], [8.924, 4.886, 18.339], [6.706, 1.032, 18.917], [6.265, 8.42, 23.545], [7.722, 6.634, 18.639], [7.411, 3.174, 23.963], [1.007, 8.424, 23.538], [6.308, 6.553, 20.081], [3.596, 10.176, 22.45], [4.967, 10.176, 23.922], [5.293, 5.656, 15.588], [2.152, 10.173, 23.971], [0.02, 8.255, 19.796], [1.584, 8.488, 18.579], [4.961, 1.575, 19.752], [9.191, 1.601, 18.26], [10.214, 6.674, 23.904], [4.967, 6.674, 23.926], [9.071, 3.187, 20.312], [5.141, 8.357, 19.896], [8.198, 9.986, 16.503], [5.148, 3.843, 16.746], [4.21, 2.279, 17.922], [10.373, 4.968, 19.818], [8.844, 3.174, 22.43], [10.476, 1.605, 19.83], [2.48, 1.425, 22.155], [10.256, 4.921, 21.952], [8.568, 8.311, 14.333], [2.482, 8.426, 22.157], [5.006, 4.928, 21.967], [3.764, 6.678, 20.249], [10.211, 10.179, 23.904], [7.727, 1.422, 22.152], [1.361, 5.1, 14.716], [8.139, 10.228, 18.427], [10.138, 1.419, 15.245], [1.192, 3.096, 16.73], [2.518, 10.124, 16.806], [3.786, 3.749, 15.247], [3.041, 6.709, 16.309], [9.346, 8.41, 15.976], [9.235, 8.233, 18.225], [1.145, 5.198, 18.073], [5.249, 7.4, 16.371], [8.542, 5.946, 13.568], [9.316, 3.873, 15.518], [6.362, 4.973, 18.135], [7.079, 7.358, 16.848], [5.147, 8.693, 15.202], [0.192, 4.751, 16.19], [0.358, 9.338, 15.792], [3.227, 5.518, 14.809], [2.881, 8.676, 12.429], [6.86, 10.222, 14.128], [6.783, 2.805, 16.763]]}, "structure_after_r2SCAN": {"cell_angstrom": [10.5, 10.5, 29.0], "elements": "O O O O O Si Si O O O O O O O Si O O Si O O O Si Si Si Si O O Si O O O Si O Si O O O O O O O Si O O O Si O Si O O Si Si O O Si O Si O O Si Si O O O Si O Si O O Si O Si Hf Hf Hf Hf Hf O O O O Hf O O Hf O Hf Hf Hf O O O O Hf O Hf O O O O O O O O O O O O O O O Hf Hf O Hf O Hf O O O Hf O Hf O O O O Hf O Hf O Hf Hf Hf O O O O O O O O O Hf Tl O Tl O O Nb O O Nb Tl O O O O Nb O Nb O Tl O", "tags": "11101111001111100001111010001011000001101101100001000001001011000110000121212121212221212211122211122221221121121221221211112211111121221221221111111111111111111111", "positions_angstrom": [[4.016, 6.755, 13.311], [4.68, 7.267, 10.976], [2.148, 4.535, 9.765], [6.349, 4.383, 5.508], [7.042, 8.947, 9.1], [3.183, 7.262, 11.701], [1.796, 4.533, 11.34], [2.354, 7.58, 10.212], [3.03, 7.819, 5.86], [0.044, 4.913, 8.238], [10.296, 0.305, 9.689], [7.99, 3.573, 11.834], [8.544, 9.884, 11.378], [6.058, 5.111, 11.263], [2.396, 10.115, 11.72], [4.617, 9.996, 6.028], [5.6, 1.878, 5.514], [1.66, 4.864, 8.294], [2.139, 3.711, 7.262], [2.172, 5.942, 11.983], [7.366, 7.484, 11.196], [6.48, 3.562, 11.207], [2.466, 8.8, 9.18], [7.954, 4.515, 5.772], [6.07, 6.587, 10.631], [3.749, 8.804, 8.209], [10.024, 2.492, 7.193], [2.183, 3.877, 5.641], [6.49, 2.936, 9.705], [4.959, 3.397, 7.587], [0.791, 10.228, 12.063], [9.453, 3.197, 11.213], [3.728, 3.622, 5.211], [8.817, 10.15, 5.908], [9.662, 0.844, 5.176], [1.021, 2.878, 5.046], [1.15, 9.013, 8.206], [5.358, 2.695, 12.039], [6.348, 6.461, 9.034], [2.187, 6.271, 7.699], [0.207, 4.162, 11.609], [3.867, 2.248, 11.475], [5.723, 0.973, 7.986], [9.494, 8.348, 9.59], [2.577, 10.127, 10.113], [6.803, 7.678, 8.059], [1.872, 5.429, 5.233], [10.202, 9.527, 8.69], [5.679, 7.827, 6.89], [3.324, 0.885, 12.178], [5.149, 3.364, 5.959], [10.038, 2.383, 5.566], [9.385, 9.998, 7.409], [8.171, 4.303, 7.387], [5.798, 0.552, 6.404], [4.062, 2.128, 9.848], [9.48, 3.697, 8.135], [8.848, 3.365, 5.026], [9.721, 1.728, 11.83], [4.233, 8.568, 6.695], [8.089, 8.684, 10.348], [9.259, 3.138, 9.619], [7.244, 10.468, 6.025], [8.555, 5.945, 5.255], [9.135, 7.288, 5.975], [2.76, 3.356, 11.909], [5.284, 2.336, 8.778], [8.223, 7.359, 7.334], [0.26, 7.228, 6.152], [1.817, 6.752, 6.188], [8.934, 8.699, 5.173], [9.975, 0.238, 11.274], [1.846, 2.628, 23.531], [5.909, 6.088, 19.87], [4.441, 4.378, 22.446], [3.31, 7.919, 18.534], [9.689, 7.878, 22.423], [4.577, 4.408, 20.363], [3.324, 6.127, 22.15], [7.681, 9.977, 19.147], [8.57, 6.129, 22.138], [3.034, 4.329, 18.133], [5.812, 4.382, 23.92], [8.254, 11.373, 23.956], [7.106, 2.627, 23.542], [10.328, 11.366, 20.127], [4.442, 7.88, 22.443], [8.472, 4.218, 18.544], [9.687, 11.378, 22.422], [2.998, 4.376, 23.967], [10.32, 7.71, 16.268], [1.921, 7.779, 20.13], [5.123, 9.142, 18.046], [7.106, 6.128, 23.54], [11.056, 4.378, 23.898], [1.85, 6.126, 23.533], [2.41, 2.443, 18.712], [4.608, 6.066, 18.271], [1.921, 4.562, 19.864], [5.851, 2.634, 21.961], [5.852, 9.628, 21.959], [8.255, 7.878, 23.954], [2.997, 7.879, 23.96], [5.009, 11.382, 20.234], [8.57, 9.628, 22.135], [11.098, 2.632, 21.941], [7.083, 4.406, 20.015], [9.875, 7.862, 20.225], [11.099, 9.632, 21.943], [9.805, 5.982, 18.24], [7.491, 2.212, 18.966], [7.108, 9.626, 23.538], [8.478, 7.862, 18.588], [8.254, 4.379, 23.956], [1.85, 9.629, 23.53], [7.107, 7.767, 20.049], [4.439, 11.381, 22.442], [5.81, 11.381, 23.914], [5.881, 6.68, 15.552], [2.996, 11.379, 23.964], [0.781, 9.455, 19.769], [2.333, 9.685, 18.557], [5.72, 2.778, 19.766], [9.964, 2.745, 18.267], [11.057, 7.879, 23.897], [5.81, 7.88, 23.919], [9.907, 4.391, 20.297], [5.913, 9.56, 19.868], [8.878, 11.182, 16.484], [5.904, 5.022, 16.838], [4.985, 3.459, 17.971], [11.224, 6.153, 19.794], [9.688, 4.379, 22.423], [11.3, 2.804, 19.793], [3.323, 2.631, 22.148], [11.099, 6.127, 21.945], [9.103, 9.442, 14.292], [3.326, 9.632, 22.15], [5.849, 6.133, 21.96], [4.577, 7.894, 20.263], [11.054, 11.384, 23.896], [8.57, 2.628, 22.145], [1.793, 6.334, 15.009], [8.918, 11.41, 18.421], [10.701, 2.586, 15.206], [1.45, 4.25, 16.859], [3.167, 11.237, 16.683], [4.023, 4.818, 15.908], [3.742, 7.951, 16.337], [9.951, 9.588, 15.896], [9.987, 9.469, 18.197], [1.991, 6.405, 18.046], [5.833, 8.498, 16.295], [8.477, 6.984, 13.843], [9.741, 5.055, 15.389], [7.208, 6.11, 18.171], [7.657, 8.511, 16.843], [5.771, 9.702, 15.039], [0.454, 5.873, 16.372], [1.014, 10.418, 15.636], [3.621, 6.488, 15.042], [2.891, 8.743, 12.404], [7.453, 11.386, 14.122], [7.522, 3.942, 16.813]]}, "run_times": ["melt and quench of 2 cells with the learned potential PET-MAD, 64 runs (164 atoms): 2,164 to 11,485 s each on 4 vCPUs (AMD EPYC, Intel Xeon).", "r²SCAN relaxation, 126 runs (164 atoms): 118 to 1,470 s each on 16 vCPUs (AMD EPYC, Intel Xeon).", "HSE06 single point, 4 runs (164 atoms): 446 to 1,003 s each on 16 vCPUs (AMD EPYC, Intel Xeon)."]}